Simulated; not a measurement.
{"formula": "Cu2O(SeO3)2", "space_group": "Pba2", "property": "one free layer's structure and bands, and the energy to peel it off the crystal", "method": {"name": "r²SCAN+rVV10", "program": "dft", "known_error": "In our tests its exfoliation energies lay within the wide scatter of measurements for three crystals and 35% under the one measurement for a fourth, the gaps of 11 monolayers were on average a fifth narrower than tunnelling spectra give on a substrate (which itself narrows them), and the ionisation energies of three dichalcogenides were within 0.15 eV of the usual values on a substrate, so that with the narrow gaps their affinities came out 0.4 to 0.6 eV too large, while wide-gap BN's ionisation energy was 1.5 eV too small."}, "notes": ["A layer's two faces differ, and the crystal's layers all point one way, so the free layer's energy includes that of the field across it, which the crystal lacks.", "The layer is polar, so its ionisation energies and affinities are for its lower face and then its upper one, by the heights in its structure.", "The layer's values leave out spin–orbit coupling.", "The layer was relaxed with about 14 Å of vacuum between its images, keeping its symmetry, and wasn't tested for distortions or unstable vibrations. Its cell is converged to about 0.3% by its stress, with any steps made between relaxations in fixed cells.", "The space group and the ground state are the bulk crystal's, as are the sizes of the errors in the later notes, though their warnings about the method hold for the layer too.", "The remaining notes are on the crystal's structure and ground state.", "r²SCAN binds monovalent Cu in oxides too weakly against divalent Cu and the metal, by about 0.1 eV for each Cu atom in our test against measurement. So it makes Cu₂O unstable against CuO and Cu, though the real one is stable.", "r²SCAN+rVV10 puts Cu's and Ag's filled d levels too high, so such a compound's gap is typically 0.8 to 1.5 eV too narrow, and can close."], "caution": "Some of these results are doubtful; see the notes after them.", "structure": {"free_layer": {"layer_group_in_its_standard_setting": "pba2", "cell": {"a": 6.839, "b": 10.508, "gamma": 90.0}, "columns": ["element", "x", "y", "height_Å"], "atoms": [["Cu", 0.1863, 0.9406, -0.13], ["Cu", 0.3137, 0.4406, -0.13], ["Cu", 0.6863, 0.5594, -0.13], ["Cu", 0.8137, 0.0594, -0.13], ["Se", 0.0968, 0.664, 0.917], ["Se", 0.4032, 0.164, 0.917], ["Se", 0.5968, 0.836, 0.917], ["Se", 0.9032, 0.336, 0.917], ["O", 0.0, 0.0, -1.196], ["O", 0.5, 0.5, -1.196], ["O", 0.1678, 0.5834, -0.48], ["O", 0.3322, 0.0834, -0.48], ["O", 0.6678, 0.9166, -0.48], ["O", 0.8322, 0.4166, -0.48], ["O", 0.0268, 0.8029, 0.159], ["O", 0.4732, 0.3029, 0.159], ["O", 0.5268, 0.6971, 0.159], ["O", 0.9732, 0.1971, 0.159], ["O", 0.1383, 0.3875, 1.196], ["O", 0.3617, 0.8875, 1.196], ["O", 0.6383, 0.1125, 1.196], ["O", 0.8617, 0.6125, 1.196]], "relaxed_in": "r²SCAN+rVV10"}, "bulk_crystal": {"cell": {"a": 6.612, "b": 10.934, "c": 3.7}, "sites": [["Cu", "4c", 0.1839, 0.0654, 0], ["Se", "4c", 0.1012, 0.328, 0.2804], ["O", "2a", 0, 0, 0.6948], ["O", "4c", 0.0348, 0.2081, -0.0038], ["O", "4c", 0.1437, 0.6238, 0.3619], ["O", "4c", 0.1681, 0.426, 0.9408]], "relaxed_in": "r²SCAN+rVV10", "starting_structure": "a guess, made by putting other elements into another crystal's structure, and relaxing or resizing it with learned potentials"}}, "values": {"exfoliation_energy_meV_per_Å2": 36.8, "exfoliation_energy_meV_per_atom": 121, "layer_band_gap_eV": 0.7, "layer_gap_is_direct": true, "layer_valence_top_at": "Γ", "layer_conduction_bottom_at": "Γ", "layer_ionisation_energy_eV": [7.7, 5.78], "layer_electron_affinity_eV": [7.01, 5.08], "layer_step_in_vacuum_level_eV": 1.92, "layer_magnetic_order": "none", "layer_thickness_between_outermost_nuclei_Å": 2.39, "layer_strain_when_freed_percent": {"least": -3.9, "greatest": 3.4}, "layer_spacing_in_the_crystal_Å": 3.7, "shortest_contact_between_layers_Å": 2.7}, "ground_state": {"method": "r²SCAN+rVV10", "program": "dft", "energy_above_hull_meV_per_atom": 111, "magnetic_order": "none"}, "notes_on_the_results": {"notes": ["Where the edges lie is less sure than the gap, since other valleys may come close.", "The layer's gap in HSE06 isn't given, since that is set up only for a layer with a gap of its own whose two faces' vacuum levels differ by under 0.5 eV.", "The shortest contact between the crystal's layers is Cu–O, which may be partly a chemical bond, unlike those in the van der Waals crystals of our tests."]}, "run_times": {"this_property": ["r²SCAN+rVV10 single point, 7 runs (22 atoms, 150 k-points): 13 to 20 s each on 16 vCPUs (AMD EPYC), summing to 2.1 min.", "r²SCAN+rVV10 single point, 2 runs (22 atoms, 15 k-points, cell with vacuum): 34 s each on 4 vCPUs (AMD EPYC).", "r²SCAN+rVV10 relaxation in a fixed cell, 6 runs (22 atoms, 15 k-points, cell with vacuum): from 19 s (5 steps) to 23 s (6 steps) on 16 vCPUs (AMD EPYC), summing to 2.1 min.", "r²SCAN+rVV10 single point with band energies, 2 runs (22 atoms, 15 k-points, cell with vacuum): 20 s (bands at 8 k-points) and 33 s (bands at 42 k-points) on 16 vCPUs (AMD EPYC).", "Together these used 85 vCPU-minutes."]}}